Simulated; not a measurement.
{"formula": "Ni3Sn", "space_group": "Pm-3m", "property": "Mössbauer parameters", "of": {"nucleus": "119Sn"}, "method": {"name": "r²SCAN", "program": "dft", "known_error": "In our tests its isomer shifts missed 27 measured ones by 0.12 mm/s on average, and its splittings were typically a quarter off, and too large for tin(II)."}, "notes": ["The parameters are for atoms at rest.", "The isomer shift is against CaSnO₃ or SnO₂, from the density at the nucleus by a straight line that is fitted to measured shifts. How well it ranks similar crystals hasn't been tested.", "The values leave out spin–orbit coupling."], "structure": {"cell": {"a": 3.688}, "sites": [["Ni", "3c", 0, 0.5, 0.5], ["Sn", "1a", 0, 0, 0]], "relaxed_in": "r²SCAN", "starting_structure": "a measured one from the Crystallography Open Database"}, "values": {"sites": {"Sn": {"isomer_shift_mm_per_s": 1.41, "quadrupole_splitting_mm_per_s": 0}}}, "ground_state": {"method": "r²SCAN", "program": "dft", "energy_above_hull_meV_per_atom": 6, "magnetic_order": "none"}, "notes_on_the_results": {"notes": ["By Löwdin's projections, Sn's valence shell holds 1.47 s and 3.03 p electrons. These counts move charge from anions to cations, so they compare only between sites with like neighbours, and to about 0.03 electron. In a few test crystals an s electron was worth about +3.6 mm/s of shift, and a p electron −0.4."]}, "run_times": {"this_property": ["r²SCAN single point with electric field gradients, 2 runs (4 atoms): 14 s (8,788 k-points) and 34 s (21,296 k-points) on 4 vCPUs (AMD EPYC).", "r²SCAN single point (4 atoms, 4,394 k-points): 11 s on 4 vCPUs (AMD EPYC).", "Together these used 3.9 vCPU-minutes."]}}